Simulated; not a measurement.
{"formula": "ZrFeP", "space_group": "P4/nmm", "property": "Bader charges", "method": {"name": "r²SCAN, with Bader's analysis of the density", "program": "our DFT code", "known_error": "In our tests on over 100 crystals, our DFT code's and VASP's mean charges of an element differed by 0.01 e in the median, and by about 0.3 e at most, in perchlorates, where our DFT code's match a calculation with all the electrons."}, "notes": ["A Bader charge is not an oxidation state: in a salt it's usually smaller, and in an alloy it also counts how the atoms share the space.", "Our own script averages the atoms' charges, and gives any maximum of the density on a bond between two like atoms of a non-metal or metalloid to those atoms.", "Electrons between the atoms, as in an electride, count as an atom's unless the density has a maximum there.", "The remaining notes are on the crystal's structure and ground state.", "r²SCAN puts the magnetic metals Cr, Fe and Co too low in energy beside many of their compounds, so one that has been made can seem unstable, most of all where that element is among its competing phases.", "In square sheets of Fe in tetrahedra, r²SCAN gives moments that are too large, and often a gap. Real crystals with such sheets are mostly metals, with smaller moments or, as in FeSe and LiFeAs, no magnetic order.", "r²SCAN can give a metal moments that are too large, or that the real one lacks, and can choose the wrong order."], "values": {"mean_charges_e": {"Zr": 1.39, "Fe": 0.26, "P": -1.65}, "mean_basin_volumes_Å3": {"Zr": 14.3, "Fe": 11.2, "P": 18.8}}, "structure": {"origin_choice": 2, "cell": {"a": 3.622, "c": 6.759}, "sites": [["Zr", "2c", 0.25, 0.25, 0.3532], ["Fe", "2a", 0.75, 0.25, 0], ["P", "2c", 0.25, 0.25, 0.7614]], "relaxed_in": "r²SCAN", "starting_structure": "a calculated one from the Alexandria database"}, "ground_state": {"method": "r²SCAN", "program": "our DFT code", "energy_above_hull_meV_per_atom": 8, "magnetic_order": "antiferromagnetic"}, "run_times": {"this_property": ["Our DFT code, r²SCAN single point with Bader charges (12 atoms, 484 k-points, spin-polarised): 27 s on 16 vCPUs (Intel Xeon)."]}}